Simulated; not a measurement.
{"formula": "Ni2TiGa", "space_group": "P6_3/mmc", "property": "optical response and colour of a metal", "method": {"name": "r²SCAN", "program": "dft", "known_error": "In our tests on 21 metals, its reflectance near 633 nm missed the measured one by 4 percentage points in the median, but by 19 to 28 in copper, TiN and AuAl₂, and in an earlier test by 38 in VN."}, "notes": ["The spectrum is that of independent particles, without local fields or spin–orbit coupling. The free electrons' damping isn't calculated, but taken as 0.1 eV. The transitions between bands are smeared by 0.1 eV, and their lifetimes, which would smooth peaks and dips, are left out.", "A reflectance is a flat surface's at normal incidence, and the colour is that of its mirror reflection in daylight. They and ε are means over polarisations. The film is free-standing and has that mean ε, and the sunlight is AM1.5G. The sphere is far smaller than the wavelength, and a value for a range is a mean over photon energy. The dip is the lowest clear local minimum from 390 to 750 nm, and its place is only rough.", "The lowest plasmon is taken as the first energy at which ε₁ rises through zero with an ε₂ under 2, or under 5 if that zero is sharp. The strongest peak of energy loss can lie far higher. Over 8 eV ε₁ often grazes zero, so the plasmon can be many eV wide, and another zero could have counted. Its energy hasn't been tested against measurement."], "values": {"unscreened_plasma_energy_of_free_electrons_eV": 3.34, "least_unscreened_plasma_energy_over_polarisations_eV": 2.2, "polarisation_of_plasmon_and_onset": "along c", "lowest_plasmon_eV": 15.27, "interband_onset_eV": 0.45, "reflectance_percent": {"450 nm": 46, "550 nm": 50, "633 nm": 52, "650 nm": 53}, "permittivity_at_633_nm": {"ε1": 3.9, "ε2": 21}, "dip_in_reflectance": {"wavelength_nm": 450, "reflectance_percent": 46}, "interband_ε2": {"0.5 eV": 14, "0.75 eV": 28, "1 eV": 39, "1.25 eV": 34, "1.5 eV": 31, "2 eV": 20, "3 eV": 22, "5 eV": 8.8}, "colour_CIELAB": {"L*": 76, "a*": 1, "b*": 2, "C*": 3}, "sunlight_absorbed_by_an_opaque_piece_percent": 45, "daylight_through_a_10_nm_film_percent": 23, "width_of_hyperbolic_range_eV": 0.29, "absorption_of_a_small_sphere_in_water_um2_per_um3": {"400 to 700 nm": 11, "700 to 1350 nm": 4.3}, "mean_interband_ε2_from_800_to_2500_nm": 31}, "structure": {"cell": {"a": 4.084, "c": 7.19}, "sites": [["Ni", "4f", "1/3", "2/3", 0.587], ["Ti", "2a", 0, 0, 0], ["Ga", "2c", "1/3", "2/3", 0.25]], "relaxed_in": "r²SCAN", "starting_structure": "a calculated one from the Open Quantum Materials Database"}, "ground_state": {"method": "r²SCAN", "program": "dft", "energy_above_hull_meV_per_atom": 81, "magnetic_order": "none"}, "notes_on_the_results": {"notes": ["The free electrons' plasma energy is 3.34 eV (2.2 across c and 4.9 along c). The plasmon is given for light polarised along c, where the crystal conducts best. That polarisation's ε₁ first rises through zero at 0.96 eV, but with an ε₂ of 11 that is too damped to count as a plasmon. The lowest zero that is sharp, or has little loss, is the plasmon at 15.27 eV.", "Up to 8 eV, the mean ε₂ of the transitions between bands has local peaks of 40 at 1.0 eV and 8.3 at 6.6 eV. For light polarised along c, the ε₂ of the transitions between bands first reaches 1 at 0.45 eV. A clear window, in which it stays under 1 just above the plasmon, is looked for only where the plasmon lies under 5 eV.", "At 633 nm, by axis, ε is 7.0 + 20i across c and −2.5 + 22i along c. Depending on the polarisation, it reflects 49% across c and 57% along c, a contrast of 8 points.", "The absorption of a small sphere of it in water has no strong, clear peak between 0.5 and 5 eV, but rises to 63 μm² per μm³ by 5 eV. The sphere's plasmon needs ε₁ near −3.5 and a small ε₂.", "From 0.36 eV to 0.65 eV the crystal is hyperbolic: ε₁ is negative for one polarisation and positive for another, and in both larger in size than ε₂. The loss matters least at 0.48 eV, where ε is 38 + 22i across c and −67 + 22i along c. Its lower end is set by the positive ε₁, and just beyond it ε is 19 + 21i across c. Its upper end is set by the negative ε₁, and just beyond it ε is −20 + 21i along c.", "The remaining notes are on the crystal's structure and ground state.", "The crystal lies 81 meV per atom above another structure of this formula, a measured one (COD 1522461) in space group Fm-3m."]}, "run_times": {"this_property": ["r²SCAN single point with independent-particle optics (8 atoms, 726 k-points, 126 bands, k·p interpolation between the k-points): 1.8 min on 4 vCPUs (Intel Xeon)."]}}